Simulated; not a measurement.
{"formula": "NaAgMoCl6", "space_group": "P-31c", "property": "magnetic ground state among collinear orders", "method": {"name": "r²SCAN+U (U = 2.7 eV on Mo)", "program": "dft", "known_error": "On oxides and halides with a U in our tests, it told rightly whether a magnet has a net moment or is an antiferromagnet in 158 of 184, missed measured ordered moments by 0.3 μB on average, and gave an order to 10 of 11 that really have none. Its competing phases and elements may have used any of our builds. Put on one zero, their energies agreed within 0.13 meV per atom in nine of ten, but about one magnetic run in fifty ended in another state."}, "notes": ["The moments are spins alone, and a site's is that within a sphere whose radius is about 0.4 of its atom's shortest bond. That holds only a third to three quarters of a 4d or 5d ion's spin.", "The gap in r²SCAN+U may be too narrow, but a U on Mo or W can also open a gap in a crystal that is really a metal."], "caution": "Some of these results are doubtful; see the notes after them.", "values": {"magnetic_order": "ferromagnetic", "kind_of_order_is_decided_in_this_method": false, "net_moment_μB_per_formula_unit": 2.0, "magnetisation_T": 0.11, "site_moments_μB": {"Mo": 1.48}, "list_of_orders": [{"order": "parallel spins", "energy_meV_per_magnetic_atom": 0}, {"order": "spins opposed in 2/3 of the Mo–Mo pairs at 6.64 Å and 1/3 at 6.91 Å", "energy_meV_per_magnetic_atom": 0.3}, {"order": "spins opposed in 2/3 of the Mo–Mo pairs at 6.64 Å and half at 6.91 Å", "energy_meV_per_magnetic_atom": 0.9}, {"order": "spins opposed in 2/3 of the Mo–Mo pairs at 6.64 Å and 2/3 at 6.91 Å", "energy_meV_per_magnetic_atom": 1.5}]}, "structure": {"cell": {"a": 6.635, "c": 11.511}, "sites": [["Na", "2c", "1/3", "2/3", 0.25], ["Ag", "2b", 0, 0, 0], ["Mo", "2d", "2/3", "1/3", 0.25], ["Cl", "12i", 0.0388, 0.3697, 0.6287]], "relaxed_in": "r²SCAN+U (U = 2.7 eV on Mo)", "starting_structure": "a calculated one from the Alexandria database"}, "ground_state": {"method": "r²SCAN+U", "program": "dft", "energy_above_hull_meV_per_atom": 33}, "notes_on_the_results": {"notes": ["By their coarse meshes of k-points, the list's energies can be several meV off.", "The magnetic order is undecided, since the lowest states are too close to rank with confidence. One of them has opposed spins and no net moment, and the values are for another.", "This is the lowest state found from seven collinear starts. The list's distances and energies, per Mo, are from rougher runs with fewer k-points, on the structure relaxed from parallel spins. With the full k-points, and relaxed only where that promised a gain, the best other state lies 0.3 meV per Mo higher. The gap depends on the order: in r²SCAN+U and on the same k-points, another state, with opposed spins and no net moment, has a gap that is 0.20 eV wider. The list leaves out further states, from +1.8 up.", "The electrons with a U may settle in several states, and this is the lowest that a search found in this cell."]}}